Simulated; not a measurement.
{"reaction": "AlH2(OiPr) → AlH2(OH) + propene", "what": "Loss of an alkene from OiPr in dihydrido(isopropoxo)aluminium, in the gas", "ligands": {"OiPr": "isopropoxo", "OH": "hydroxo"}, "about": "Each species is calculated as one uncharged molecule in vacuum, in its lowest form found, whatever its form in a real solid, liquid or vapour. Molecules are chosen to fill series, and some have never been made.", "series": ["Loss of an alkene from OiPr in MH2(OiPr), in the gas", "Loss of an alkene from X in AlH2X, in the gas", "Loss of an alkene from OiPr in Al(OiPr)Z2, in the gas"], "method": {"program": "The DFT code, in Gaussian basis sets, with all electrons and scalar relativity (X2C).", "structures": "Shapes, conformers and spins were searched with the learned potential OrbMol-v2. The lowest few of each spin were then relaxed in PBE0-D3(BJ), which also gave the harmonic vibrations. That used x2c-TZVPPall on C and H, and the energies' basis on other atoms.", "energies": "Single points on those structures, each with a search for lower electronic states, in x2c-TZVPPall (quadruple zeta from K on) with added diffuse functions, and with no counterpoise correction. Open shells are unrestricted, and so is a singlet where that lowers it. Each species has the spin that is lowest in ωB97M-V, which is the main method. ωB97M(2) is a double hybrid.", "CCSD(T)": "On restricted Hartree–Fock orbitals, in x2c-TZVPPall, plus MP2's change on going to x2c-QZVPPall with added diffuse functions. Hf to Hg instead have cc-pwCVTZ-PP and cc-pwCVQZ-PP, with core potentials. The valence is correlated, with any shells just under it, and the rest is frozen. It isn't extrapolated to a complete basis.", "thermal_terms": "An ideal gas at 1 bar, of rigid rotors with PBE0-D3(BJ)'s unscaled harmonic vibrations. The entropy of modes under about 100 cm⁻¹ is damped by Grimme's formula. Only one conformer counts, so entropies and free energies of floppy molecules are rough. All the methods share these terms, and the spin–orbit shift.", "charges_and_bond_orders": "Intrinsic charges and spin populations come from the DFT code's own form of intrinsic atomic orbitals, and bond orders are Wiberg–Mayer indices in similar orbitals.", "spin_orbit_coupling": "Only degenerate radicals' first-order lowering is counted, from their PBE0 orbitals, or for a free atom from the DFT code's built-in PBE atom."}, "check_against_measurements": "This kind of step is unchecked, as the check had no such case. On 16 measured enthalpies of reductive elimination (of H2, CH4, SiH4 or a halogen, mostly from groups 13 and 14), ωB97M-V is off by a mean of 11 kJ/mol (3.7%), and passes the marks that were set beforehand.", "check_of_the_search": "Of 139 random reactions that were searched again, with 2.5 times the effort and other random starts, 0 of 263 species and 2 of 32 saddles came out over 4 kJ/mol lower. The largest fall in a barrier was 41 kJ/mol (13%). The reaction enthalpies moved by a mean of 0.1 kJ/mol (0.04%). That leaves out 1 whose repeat hadn't ended.", "products_less_reactants": {"enthalpy_at_298_K_kJ_per_mol": {"ωB97M-V": 56.9, "PBE0-D3(BJ)": 65.8, "r²SCAN-D4": 61.2, "ωB97M(2)": 58.6, "CCSD(T)": 53.1}, "agreement": "The 5 values agree on its sign. They span 13 kJ/mol, or 22% of ωB97M-V's.", "its_parts_kJ_per_mol": {"ωB97M-V electronic energy": 67.8, "spin–orbit shift": 0.0, "PBE0-D3(BJ) zero-point energy": -13.8, "heating to 298 K": 2.9}, "PBE0-D3(BJ)_entropy_at_298_K_J_per_mol_K": 167, "ωB97M-V_Gibbs_energy_at_1_bar_kJ_per_mol": {"298 K": 7, "500 K": -28, "700 K": -63}, "D3(BJ)_dispersion's_part_of_PBE0's_value_kJ_per_mol": 7.9}, "barrier": {"path": "One step, in the reactant's spin, in which a hydrogen moves from the alkyl group's second carbon to the ligand's donor atom, whose bond to that group breaks. No other mechanism was searched, and one may be faster.", "search": "It's the lowest found in 24 tries with the learned potential OrbMol-v2, refined in PBE0-D3(BJ). Only the potential's own saddle, which lies close by, was followed downhill to both sides.", "check_against_measurements": "This kind of step is unchecked, as the check had no such case. A check on 9 measured activation energies (of β-hydride elimination from alkyls of B, Al and Ga, and of the decay of SiH4, Si2H6 and GeH4) missed its marks, as only 5 gave a saddle in PBE0. With ωB97M-V added for such saddles, 9 of the same cases give one, and ωB97M-V is off by a mean of 10 kJ/mol (6.3%), and most on Si2H6, whose saddle lies under its products. Its changes between like molecules are 83% off, and too few are clear for a verdict.", "from_the_separate_reactants_to_the_saddle_without_tunnelling": {"enthalpy_at_298_K_kJ_per_mol": {"ωB97M-V": 259.0, "PBE0-D3(BJ)": 253.6, "r²SCAN-D4": 238.0, "ωB97M(2)": 260.7, "CCSD(T)": 265.1}, "agreement": "The 5 values agree on its sign. They span 27 kJ/mol, or 10% of ωB97M-V's.", "its_parts_kJ_per_mol": {"ωB97M-V electronic energy": 279.4, "spin–orbit shift": 0.0, "PBE0-D3(BJ) zero-point energy": -21.2, "heating to 298 K": 0.7}, "PBE0-D3(BJ)_entropy_at_298_K_J_per_mol_K": 11, "ωB97M-V_Gibbs_energy_at_1_bar_kJ_per_mol": {"298 K": 256, "500 K": 253, "700 K": 251}, "D3(BJ)_dispersion's_part_of_PBE0's_value_kJ_per_mol": -0.6}, "saddle_in_PBE0-D3(BJ)": {"imaginary_wavenumber_cm⁻¹": 1812, "breaking": [{"bond": "C–H", "length_Å": 1.326, "order": 0.45}, {"bond": "O–C", "length_Å": 1.994, "order": 0.38}], "forming": [{"bond": "O–H", "length_Å": 1.319, "order": 0.32}], "moving_hydrogen's_intrinsic_charge_e": 0.34, "centre's_intrinsic_charge_e": 0.92, "atoms_Å": "Al 0.000 0.000 0.000; H -0.296 1.007 1.195; H -1.173 -0.701 -0.803; C 3.219 1.883 0.045; C 3.454 0.424 -0.053; C 3.920 -0.195 -1.228; O 1.620 -0.278 -0.399; H 2.475 2.133 0.799; H 4.168 2.352 0.331; H 2.922 2.296 -0.919; H 3.522 -0.119 0.882; H 4.479 -1.118 -1.136; H 2.628 -0.496 -1.221; H 4.165 0.440 -2.072"}}, "rates": {"method": "Transition-state theory for this one path, with no tunnelling or recrossing. It's capped where the step or its reverse would outrun the collisions of hard spheres 5 Å across. It's the forward rate alone, in the high-pressure limit, so a small molecule at a reactor's pressure can be far slower, and a surface far faster. The rates aren't checked against measurements, and an error of 10 kJ/mol changes one 8-fold at 300 °C. The methods share their entropies, whose error can be tenfold too, and isn't in the spread.", "200 °C": {"log10_of_the_rate_per_s": {"ωB97M-V": -15.0, "PBE0-D3(BJ)": -14.4, "r²SCAN-D4": -12.7, "ωB97M(2)": -15.2, "CCSD(T)": -15.7}, "spread_across_methods_in_powers_of_ten": 3.0, "in_ωB97M-V": {"set_by": "the saddle", "ΔH_kJ_per_mol": 260, "log10_of_the_prefactor_of_exp(−ΔH/RT)_per_s": 13.7}}, "300 °C": {"log10_of_the_rate_per_s": {"ωB97M-V": -9.9, "PBE0-D3(BJ)": -9.5, "r²SCAN-D4": -8.0, "ωB97M(2)": -10.1, "CCSD(T)": -10.5}, "spread_across_methods_in_powers_of_ten": 2.5, "in_ωB97M-V": {"set_by": "the saddle", "ΔH_kJ_per_mol": 260, "log10_of_the_prefactor_of_exp(−ΔH/RT)_per_s": 13.8}}, "400 °C": {"log10_of_the_rate_per_s": {"ωB97M-V": -6.4, "PBE0-D3(BJ)": -5.9, "r²SCAN-D4": -4.7, "ωB97M(2)": -6.5, "CCSD(T)": -6.8}, "spread_across_methods_in_powers_of_ten": 2.1, "in_ωB97M-V": {"set_by": "the saddle", "ΔH_kJ_per_mol": 260, "log10_of_the_prefactor_of_exp(−ΔH/RT)_per_s": 13.8}}}, "species": [{"species": "AlH2(OiPr)", "name": "dihydrido(isopropoxo)aluminium", "formula": "C3H9AlO", "spin": "singlet", "starts_relaxed": {"by the learned potential": 32, "by DFT, until clearly higher": 3}, "in_PBE0-D3(BJ)": {"bonds_to_the_centre": [{"ligand": "H", "count": 2, "distances_Å": {"Al–H": 1.584}, "bond_order": 0.89, "relaxed_force_constant_N_per_m": 211, "ligand's_intrinsic_charge_e": -0.25}, {"ligand": "OiPr", "count": 1, "distances_Å": {"Al–O": 1.687}, "bond_order": 0.84, "relaxed_force_constant_N_per_m": 408, "ligand's_intrinsic_charge_e": -0.48}], "angles_degrees": {"H–Al–H": [125], "H–Al–O": [117, 119]}, "centre's_charge_e": {"intrinsic": 0.96, "Bader": 2.31}, "dipole_moment_D": 0.94, "highest_filled_level_eV": -8.03, "orbital_gap_eV": 6.99, "zero_point_energy_kJ_per_mol": 293.1, "entropy_at_298_K_J_per_mol_K": 351, "strongest_harmonic_infrared_bands_[cm⁻¹,km/mol]": [[610, 215], [776, 256], [1201, 141], [1919, 146], [1956, 185]], "atoms_Å": "Al 0.000 0.000 0.000; H 0.021 -0.621 1.457; H -1.295 0.211 -0.872; C 3.324 1.866 -0.152; C 2.793 0.449 -0.233; C 3.622 -0.413 -1.164; O 1.461 0.479 -0.693; H 2.720 2.467 0.530; H 4.356 1.875 0.204; H 3.292 2.333 -1.139; H 2.826 0.006 0.774; H 4.661 -0.458 -0.831; H 3.229 -1.431 -1.201; H 3.598 0.000 -2.175"}}, {"species": "AlH2(OH)", "name": "dihydrido(hydroxo)aluminium", "formula": "H3AlO", "spin": "singlet", "starts_relaxed": {"by the learned potential": 24, "by DFT, until clearly higher": 3}, "in_PBE0-D3(BJ)": {"bonds_to_the_centre": [{"ligand": "H", "count": 2, "distances_Å": {"Al–H": 1.575}, "bond_order": 0.91, "relaxed_force_constant_N_per_m": 219, "ligand's_intrinsic_charge_e": -0.24}, {"ligand": "OH", "count": 1, "distances_Å": {"Al–O": 1.696}, "bond_order": 0.84, "relaxed_force_constant_N_per_m": 401, "ligand's_intrinsic_charge_e": -0.5}], "angles_degrees": {"H–Al–H": [124], "H–Al–O": [116, 120]}, "centre's_charge_e": {"intrinsic": 1.0, "Bader": 2.31}, "dipole_moment_D": 1.2, "highest_filled_level_eV": -8.39, "orbital_gap_eV": 7.33, "zero_point_energy_kJ_per_mol": 69.9, "entropy_at_298_K_J_per_mol_K": 253, "strongest_harmonic_infrared_bands_[cm⁻¹,km/mol]": [[617, 228], [670, 222], [860, 157], [1924, 157], [1959, 173]], "atoms_Å": "Al 0.000 0.000 0.000; H 0.223 0.383 -1.511; H 0.161 1.005 1.212; O -0.442 -1.611 0.293; H -0.605 -1.967 1.163"}}, {"species": "propene", "name": "propene", "formula": "C3H6", "smiles": "C=CC", "spin": "singlet"}], "run_times": ["search over shapes, conformers and spins, with the learned potential OrbMol-v2, 3 runs (5 to 14 atoms): 18 to 57 s each on 4 vCPUs (AMD EPYC).", "PBE0-D3(BJ) relaxations and vibrations, in the DFT code, 3 runs (5 to 14 atoms): 12 to 137 s each on 4 vCPUs (AMD EPYC).", "single points in four functionals, with PBE0's charges and bond orders, in the DFT code, 4 runs (5 to 14 atoms): 21 to 97 s each on 4 vCPUs (AMD EPYC).", "CCSD(T) in a triple-zeta basis, and MP2 in a quadruple-zeta one, in the DFT code, 2 runs (14 atoms): 37 to 43 s each on 16 vCPUs (AMD EPYC).", "CCSD(T) in a triple-zeta basis, and MP2 in a quadruple-zeta one, in the DFT code (5 atoms): 9 s on 4 vCPUs (AMD EPYC).", "CCSD(T) in a triple-zeta basis, and MP2 in a quadruple-zeta one, in the DFT code (9 atoms): 7 s on 8 vCPUs (AMD EPYC).", "search for the saddle point, with the learned potential OrbMol-v2 (14 atoms): 240 s on 4 vCPUs (AMD EPYC).", "PBE0-D3(BJ) saddle search and vibrations, in the DFT code (14 atoms): 95 s on 4 vCPUs (AMD EPYC)."]}